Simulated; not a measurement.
{"formula": "Ni2Ti3V(PO4)6", "space_group": "P1", "property": "electric field gradients and quadrupole couplings", "method": {"name": "r²SCAN+U (U = 2.4 eV on Ni, 1.4 eV on Ti and 1 eV on V)", "program": "our DFT code", "known_error": "In our tests on 74 crystals, none a known magnet or with a U, 83 quadrupole couplings lay typically 10% from the measured ones, but small ones can be far off, and in four salts with nearly degenerate d orbitals Fe's Mössbauer splittings were mostly 1.6 to 3 times too large."}, "notes": ["The gradients are for atoms at rest. Vzz is the tensor's principal value of largest size. A coupling is the size of eQVzz/h, for the isotope's tabulated quadrupole moment Q (Stone, IAEA, INDC(NDS)-0833, 2021). A site's number counts its element's sites in the structure's order.", "The gradients are those of the magnetic state, whose order, uneven filling of the orbitals or slight distortion can give a site a gradient or an asymmetry that the structure's symmetry forbids. Where it makes a site's atoms differ, the largest is given. An NQR line leaves out the hyperfine field of that order, which would split it.", "The remaining notes are on the crystal's structure and ground state.", "In our tests on oxides, the gap in r²SCAN with a U missed measured ones by 0.5 eV on average, and was about as often too wide as too narrow.", "r²SCAN+U can choose the wrong magnetic order, or give one to a crystal that really has none.", "With a U, an order of the d orbitals can distort a crystal far more than it really does."], "caution": "Some of these results are doubtful; see the notes after them.", "structure": {"cell": {"a": 8.398, "b": 8.412, "c": 8.428, "alpha": 61.17, "beta": 61.32, "gamma": 61.31}, "sites": [["Ni", "1a", 0, 0, 0], ["Ni", "1a", 0.4992, 0.4997, 0.4976], ["Ti", "1a", 0.1419, 0.141, 0.14], ["Ti", "1a", 0.3542, 0.3547, 0.3521], ["Ti", "1a", 0.6451, 0.6446, 0.643], ["V", "1a", 0.858, 0.8611, 0.8586], ["P", "1a", 0.0473, 0.7477, 0.4564], ["P", "1a", 0.2484, 0.5464, 0.9491], ["P", "1a", 0.4579, 0.0466, 0.7463], ["P", "1a", 0.5466, 0.9514, 0.2482], ["P", "1a", 0.7484, 0.4583, 0.0448], ["P", "1a", 0.9506, 0.2487, 0.5443], ["O", "1a", 0.0109, 0.8111, 0.6124], ["O", "1a", 0.053, 0.9043, 0.2591], ["O", "1a", 0.092, 0.7434, 0.9438], ["O", "1a", 0.1125, 0.3218, 0.4905], ["O", "1a", 0.1811, 0.3917, 0.985], ["O", "1a", 0.2457, 0.5867, 0.4348], ["O", "1a", 0.2612, 0.0521, 0.9027], ["O", "1a", 0.3218, 0.491, 0.1109], ["O", "1a", 0.3919, 0.9871, 0.1807], ["O", "1a", 0.4099, 0.5648, 0.7524], ["O", "1a", 0.4391, 0.2443, 0.5852], ["O", "1a", 0.4906, 0.1127, 0.3222], ["O", "1a", 0.5112, 0.8864, 0.6718], ["O", "1a", 0.564, 0.7537, 0.4097], ["O", "1a", 0.5874, 0.438, 0.2423], ["O", "1a", 0.6137, 0.0092, 0.8132], ["O", "1a", 0.6733, 0.5113, 0.885], ["O", "1a", 0.7436, 0.9464, 0.0933], ["O", "1a", 0.7531, 0.4099, 0.5635], ["O", "1a", 0.8122, 0.6156, 0.0086], ["O", "1a", 0.887, 0.6728, 0.5085], ["O", "1a", 0.905, 0.2616, 0.0506], ["O", "1a", 0.9445, 0.0922, 0.7418], ["O", "1a", 0.9863, 0.1824, 0.3898]], "relaxed_in": "r²SCAN+U (U = 2.4 eV on Ni, 1.4 eV on Ti and 1 eV on V)", "starting_structure": "a calculated one from the Materials Project"}, "values": {"sites": {"Ni1": {"Vzz_1e21_V_per_m2": -0.36, "asymmetry": 0.26, "isotope": "61Ni", "quadrupole_coupling_size_MHz": 1.41, "highest_NQR_line_MHz": 0.715}, "Ni2": {"Vzz_1e21_V_per_m2": 0.47, "asymmetry": 0.37, "isotope": "61Ni", "quadrupole_coupling_size_MHz": 1.84, "highest_NQR_line_MHz": 0.939}, "Ti1": {"Vzz_1e21_V_per_m2": -8.17, "asymmetry": 0.1, "isotope": "49Ti", "quadrupole_coupling_size_MHz": 48.8, "highest_NQR_line_MHz": 10.4}, "Ti2": {"Vzz_1e21_V_per_m2": -0.39, "asymmetry": 0.74, "isotope": "49Ti", "quadrupole_coupling_size_MHz": 2.33, "highest_NQR_line_MHz": 0.47}, "Ti3": {"Vzz_1e21_V_per_m2": 0.47, "asymmetry": 0.59, "isotope": "49Ti", "quadrupole_coupling_size_MHz": 2.83, "highest_NQR_line_MHz": 0.584}, "V": {"Vzz_1e21_V_per_m2": 7.0, "asymmetry": 0.96, "Vzz_axis": "at 50° to its shortest bond (to O)", "isotope": "51V", "quadrupole_coupling_size_MHz": 8.8, "highest_NQR_line_MHz": 1.7}, "P1": {"Vzz_1e21_V_per_m2": -2.66, "asymmetry": 0.44}, "P2": {"Vzz_1e21_V_per_m2": -2.18, "asymmetry": 0.53}, "P3": {"Vzz_1e21_V_per_m2": -2.21, "asymmetry": 0.53}, "P4": {"Vzz_1e21_V_per_m2": -2.25, "asymmetry": 0.45}, "P5": {"Vzz_1e21_V_per_m2": -2.29, "asymmetry": 0.52}, "P6": {"Vzz_1e21_V_per_m2": -2.19, "asymmetry": 0.43}, "O1": {"Vzz_1e21_V_per_m2": 10.0, "asymmetry": 0.21, "isotope": "17O", "quadrupole_coupling_size_MHz": 6.2, "highest_NQR_line_MHz": 1.84}, "O2": {"Vzz_1e21_V_per_m2": 9.96, "asymmetry": 0.54, "isotope": "17O", "quadrupole_coupling_size_MHz": 6.17, "highest_NQR_line_MHz": 1.76}, "O3": {"Vzz_1e21_V_per_m2": 9.8, "asymmetry": 0.64, "isotope": "17O", "quadrupole_coupling_size_MHz": 6.06, "highest_NQR_line_MHz": 1.7}, "O4": {"Vzz_1e21_V_per_m2": 9.73, "asymmetry": 0.04, "isotope": "17O", "quadrupole_coupling_size_MHz": 6.02, "highest_NQR_line_MHz": 1.81}, "O5": {"Vzz_1e21_V_per_m2": 9.37, "asymmetry": 0.01, "isotope": "17O", "quadrupole_coupling_size_MHz": 5.8, "highest_NQR_line_MHz": 1.74}, "O6": {"Vzz_1e21_V_per_m2": 9.65, "asymmetry": 0.76, "isotope": "17O", "quadrupole_coupling_size_MHz": 5.97, "highest_NQR_line_MHz": 1.64}, "O7": {"Vzz_1e21_V_per_m2": 9.95, "asymmetry": 0.53, "isotope": "17O", "quadrupole_coupling_size_MHz": 6.16, "highest_NQR_line_MHz": 1.76}, "O8": {"Vzz_1e21_V_per_m2": 9.74, "asymmetry": 0.03, "isotope": "17O", "quadrupole_coupling_size_MHz": 6.03, "highest_NQR_line_MHz": 1.81}, "O9": {"Vzz_1e21_V_per_m2": 9.4, "asymmetry": 0.02, "isotope": "17O", "quadrupole_coupling_size_MHz": 5.82, "highest_NQR_line_MHz": 1.74}, "O10": {"Vzz_1e21_V_per_m2": 9.7, "asymmetry": 0.71, "isotope": "17O", "quadrupole_coupling_size_MHz": 6.0, "highest_NQR_line_MHz": 1.67}, "O11": {"Vzz_1e21_V_per_m2": 9.68, "asymmetry": 0.74, "isotope": "17O", "quadrupole_coupling_size_MHz": 5.99, "highest_NQR_line_MHz": 1.65}, "O12": {"Vzz_1e21_V_per_m2": 9.71, "asymmetry": 0.03, "isotope": "17O", "quadrupole_coupling_size_MHz": 6.01, "highest_NQR_line_MHz": 1.8}, "O13": {"Vzz_1e21_V_per_m2": 9.67, "asymmetry": 0.04, "isotope": "17O", "quadrupole_coupling_size_MHz": 5.99, "highest_NQR_line_MHz": 1.8}, "O14": {"Vzz_1e21_V_per_m2": 9.69, "asymmetry": 0.73, "isotope": "17O", "quadrupole_coupling_size_MHz": 6.0, "highest_NQR_line_MHz": 1.66}, "O15": {"Vzz_1e21_V_per_m2": 9.67, "asymmetry": 0.73, "isotope": "17O", "quadrupole_coupling_size_MHz": 5.98, "highest_NQR_line_MHz": 1.65}, "O16": {"Vzz_1e21_V_per_m2": 9.8, "asymmetry": 0.1, "isotope": "17O", "quadrupole_coupling_size_MHz": 6.07, "highest_NQR_line_MHz": 1.82}, "O17": {"Vzz_1e21_V_per_m2": 9.63, "asymmetry": 0.03, "isotope": "17O", "quadrupole_coupling_size_MHz": 5.96, "highest_NQR_line_MHz": 1.79}, "O18": {"Vzz_1e21_V_per_m2": 10.0, "asymmetry": 0.68, "isotope": "17O", "quadrupole_coupling_size_MHz": 6.21, "highest_NQR_line_MHz": 1.73}, "O19": {"Vzz_1e21_V_per_m2": 9.7, "asymmetry": 0.72, "isotope": "17O", "quadrupole_coupling_size_MHz": 6.01, "highest_NQR_line_MHz": 1.67}, "O20": {"Vzz_1e21_V_per_m2": 9.91, "asymmetry": 0.08, "isotope": "17O", "quadrupole_coupling_size_MHz": 6.14, "highest_NQR_line_MHz": 1.84}, "O21": {"Vzz_1e21_V_per_m2": 9.59, "asymmetry": 0.03, "isotope": "17O", "quadrupole_coupling_size_MHz": 5.94, "highest_NQR_line_MHz": 1.78}, "O22": {"Vzz_1e21_V_per_m2": 9.98, "asymmetry": 0.53, "isotope": "17O", "quadrupole_coupling_size_MHz": 6.18, "highest_NQR_line_MHz": 1.77}, "O23": {"Vzz_1e21_V_per_m2": 9.73, "asymmetry": 0.62, "isotope": "17O", "quadrupole_coupling_size_MHz": 6.02, "highest_NQR_line_MHz": 1.7}, "O24": {"Vzz_1e21_V_per_m2": 9.4, "asymmetry": 0.01, "isotope": "17O", "quadrupole_coupling_size_MHz": 5.82, "highest_NQR_line_MHz": 1.75}}}, "ground_state": {"method": "r²SCAN+U", "program": "our DFT code", "energy_above_hull_meV_per_atom": 19, "magnetic_order": "ferrimagnetic", "kind_of_order_is_decided_in_this_method": false}, "notes_on_the_results": {"notes": ["By Löwdin's projections, V's d orbitals hold 3.16 electrons, and dxy + dx²−y² − (dxz + dyz)/2 − dz² is +0.48, with z along the axis of Vzz. These counts move charge from anions to cations, so they compare only between sites with like neighbours, and to about 0.03 electron. A positive imbalance makes Vzz more positive, but uneven p orbitals, which aren't counted, often outweigh it.", "The gradient at Ni1 and Ni2 is less sure than the known error says. In our repeats of gradients over 0.3 × 10²¹ V/m² that passed our other checks, our DFT code's and VASP's sizes differed by over a quarter at 17 of 48 sites of Ni and 12 of 44 of Ir, against 4% of all others.", "Where the asymmetry is near 1, Vzz's sign and axis say little.", "The remaining notes are on the crystal's structure and ground state.", "The crystal's structure is within 0.1 Å of space group R3.", "The crystal's relaxation began in space group R3 with 36 atoms in the primitive cell, and didn't keep that symmetry.", "The lowest calculated mixture of competing phases rests on the fitted energy of Ni, with which that metal's compounds are usually off by 0.1 eV for each of its atoms, and seldom by over 0.3. Alloys and other metal-rich compounds of Ni are left out in r²SCAN+U, and one of them might lower the mixture.", "The magnetic order is undecided, since the lowest states are too close to rank with confidence.", "The electrons with a U may settle in several states, and this is the lowest that a search found in this cell."]}, "run_times": {"this_property": ["Our DFT code, r²SCAN+U single point with electric field gradients (36 atoms, 144 k-points, spin-polarised): 5.1 min on 16 vCPUs (AMD EPYC).", "Our DFT code, r²SCAN+U single point (36 atoms, 144 k-points, spin-polarised): 5.5 min on 16 vCPUs (AMD EPYC).", "Together these used 2.8 vCPU-hours."]}}